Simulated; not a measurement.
{"formula": "CrF2", "space_group": "P2_1/c", "property": "lattice thermal conductivity", "of": {"temperature_K": 600}, "method": {"name": "the phonons' Boltzmann equation with three-phonon, four-phonon and isotope scattering but none by spins, and wave-like tunnelling between branches, on forces from r²SCAN+U", "program": "The DFT code, phono3py 4.13 and FourPhonon 1.3, with our own scripts for the force constants", "known_error": "In our tests near 300 K, some in PBEsol, crystals that were too anharmonic for this method or had imaginary modes came out at 0.3 to 4 times the measured value."}, "notes": ["The forces are those of the ferromagnetic state that was calculated, at 0 K. Heat that the spins carry is left out, and so is their scattering of phonons. That scattering would lower the lattice's part, above all where the spins are disordered. In our test at 300 K, MnF₂, MnO and MnTe, and NiO and Fe₂O₃ with a U, came out at 0.7 to 1.4 times their measured conductivities, but Cr₂O₃ at 3.4 times.", "Wavevectors q are in the reciprocal axes of the conventional cell.", "The remaining notes are on the crystal's structure and ground state.", "In our tests on five chlorides and bromides, the gap in r²SCAN with a U was up to 1.5 eV too narrow. We have tested no fluoride, whose gap may be several eV too narrow.", "r²SCAN+U can choose the wrong magnetic order, or give one to a crystal that really has none."], "caution": "Some of these results are doubtful; see the notes after them.", "structure": {"cell": {"a": 3.57, "b": 4.679, "c": 5.533, "beta": 122.04}, "sites": [["Cr", "2a", 0, 0, 0], ["F", "4e", 0.2473, 0.1969, 0.7949]], "relaxed_in": "r²SCAN+U (U = 1 eV on Cr)", "starting_structure": "a measured one from the Crystallography Open Database"}, "values": {"conductivity_W_per_m_K": null}, "ground_state": {"method": "r²SCAN+U", "program": "dft", "energy_above_hull_meV_per_atom": 14, "magnetic_order": "ferromagnetic"}, "notes_on_the_results": {"notes": ["The conductivity isn't settled, since in displacements as large as thermal motion's at 600 K the cubic forces are 31.1% of the harmonic ones, and we trust force constants of the lattice at rest only up to 30%. Its phonons' widths are on average 7.9% of their frequencies. The fitted force constants give no imaginary phonon.", "The solution itself came to 2.56 W/(m K), as a mean over directions. That and the figures below may be far off, and count as no values. In our tests, crystals that were too anharmonic mostly came out at 0.4 to 0.9 times their measured conductivities, but CuI at 4 times. The force constants were fitted to the forces in 244 randomly displaced supercells, with Born charges found by perturbation theory with PBEsol+U, on the crystal as relaxed in that, with a U of 2.8 eV on Cr.", "By direction, the solution came to 1.98 W/(m K) along a, 2.35 along b and 4.34 along c, and its principal values are 0.99, 2.35 and 4.34. The lowest lies 1° from the normal to b and c.", "The heat capacity is 3.04 MJ/(m³ K). In displacements as large as classical thermal motion's, the cubic forces are 31% of the harmonic ones. The strongest bonds set that figure, which says little of a loosely held atom. Over all the modes, most of which carry little heat, the phonons' widths are on average 7.9% of their frequencies. Four-phonon collisions make 28% of the scattering of those that carry the heat.", "Half of the heat is carried by phonons below 86 cm⁻¹, and nine tenths below 356, in a spectrum that reaches 599. Half is carried by free paths of over 2.7 nm, in modes that hold 5.1% of the heat capacity. Half is carried by phonons that are faster than 2.6 km/s, and half by those that live longer than 0.99 ps. These medians follow whichever modes still carry the heat, so more scattering can raise them. Those figures are of the mean over directions. In the worst one, half of the heat is carried by modes that hold 1.5% of the heat capacity, and the carriers' velocities have a median component that way of 1.5 km/s, and their lifetimes a median of 1.4 ps. In the best, those are 3.7%, 2.3 km/s and 0.95 ps.", "By frequency, in steps of 50 cm⁻¹ from zero, the shares of the heat are 26, 33, 12, 8, 3, 4, 4, 4, 1 and 2%, with 3% above 500. By branch, counted from the lowest at each wavevector, the first 6 carry 31, 22, 7, 6, 4 and 3%, and the other 12 together 27%.", "These are the 8 modes with the largest shares of the heat on this mesh of 2,145 wavevectors, each with its number of equivalent wavevectors, its frequency, speed and lifetime, and their joint share: branch 2 at q = (1/15, 0, −1/11), ×2, 22 cm⁻¹, 3.8 km/s, 16 ps, 1.1%; branch 1 at q = (0, 1/13, 1/11), ×4, 13 cm⁻¹, 2.2 km/s, 25 ps, 0.9%; branch 1 at q = (1/15, 1/13, 1/11), ×4, 24 cm⁻¹, 4.3 km/s, 8.2 ps, 0.9%; branch 1 at q = (1/15, 1/13, −1/11), ×4, 22 cm⁻¹, 2.8 km/s, 15 ps, 0.9%; branch 1 at q = (0, 1/13, 0), ×2, 13 cm⁻¹, 2.4 km/s, 32 ps, 0.7%; branch 1 at q = (1/15, 1/13, 0), ×4, 14 cm⁻¹, 2.6 km/s, 13 ps, 0.7%; branch 2 at q = (0, 1/13, 1/11), ×4, 22 cm⁻¹, 2.8 km/s, 10 ps, 0.6%; branch 2 at q = (0, 1/13, 0), ×2, 23 cm⁻¹, 4.2 km/s, 8.8 ps, 0.6%. The modes nearest Γ also stand for the longer waves that the mesh misses, so their shares, and those of the lowest frequencies, depend on the mesh. The four-phonon rates are sampled at random, so the lifetime and share of a mode that is scattered mostly that way can be far off.", "It would be 37% higher without four-phonon scattering, the same with one isotope of each element, and 2% lower by relaxation times, which treat every collision as resisting the flow. Tunnelling between modes gives 18% of it, or 0.47 W/(m K), which is left out of the shares of the heat above. Our own correction for the longest sound waves, which phono3py's mesh samples poorly, gives 4% of the conductivity. In grains of 100 nm, whose walls scatter every phonon, it is 2.41 W/(m K), or 94% as much. Of the heat in those grains, tunnelling aside, half is carried below 90 cm⁻¹ and nine tenths below 363, and the lowest three branches carry 57%. With the bulk crystal's tunnelling, the conductivity within such a grain is 1.86 W/(m K) along a, 2.23 along b and 4.08 along c. Tunnelling isn't calculated again for the mean values without four-phonon scattering, with one isotope of each element and in grains, but is held at 0.47 W/(m K).", "By the fitted force constants, the lowest optical mode at Γ is 54 cm⁻¹, with 100% of its kinetic energy on F; and the lowest mode of the waves that double the cell, at q = (1/2, 0, 0), is 58 cm⁻¹, moving the atoms mostly along c, with 58% of its kinetic energy on Cr and 42% on F.", "At 600 K its phonons are strongly damped. Heat then also shifts their frequencies, which is left out, and can change the value by a third or more.", "A separate calculation of its harmonic spectrum, by frozen waves, found no imaginary mode at its own wavevectors.", "The remaining notes are on the crystal's structure and ground state.", "The lowest calculated mixture of competing phases rests on the fitted energy of Cr, with which that metal's compounds are usually off by 0.1 eV for each of its atoms, and seldom by over 0.3. Alloys and other metal-rich compounds of Cr are left out in r²SCAN+U, and one of them might lower the mixture."]}, "run_times": {"this_property": ["Drawing of randomly displaced supercells: 1 s on 4 vCPUs (AMD EPYC).", "r²SCAN+U single point, 146 runs (spin-polarised): from 11 s (24 atoms, 20 k-points) to 45 s (30 atoms, 50 k-points) on 16 vCPUs (AMD EPYC), summing to 39 min.", "r²SCAN+U single point, 102 runs (spin-polarised): from 19 s (18 atoms, 24 k-points) to 45 s (24 atoms, 18 k-points) on 4 vCPUs (AMD EPYC), summing to 54 min.", "PBEsol+U single point, 4 runs (6 atoms, spin-polarised): from 5 s (72 k-points, light settings) to 8 s (120 k-points) on 4 vCPUs (AMD EPYC), summing to 27 s.", "PBEsol+U search for the lowest filling of the orbitals, 2 runs (6 atoms, 36 k-points, spin-polarised, light settings): 3 to 8 s each on 4 vCPUs (AMD EPYC).", "PBEsol+U relaxation (6 atoms, 120 k-points, spin-polarised, 7 steps): 13 s on 4 vCPUs (AMD EPYC).", "PBEsol+U relaxation (6 atoms, 480 k-points, spin-polarised, 2 steps): 12 s on 16 vCPUs (AMD EPYC).", "PBEsol+U single point with band energies, 2 runs (6 atoms, 480 k-points, spin-polarised): 17 s (bands at 15 k-points) and 30 s (bands at 225 k-points) on 4 vCPUs (AMD EPYC).", "PBEsol+U DFPT permittivity and Born charges with their ground state (6 atoms, 200 k-points, 480-point k-mesh for the field's response in a reduced basis, 960-point k-mesh for the sum of the electric susceptibility, spin-polarised): 78 s on 16 vCPUs (AMD EPYC).", "phono3py and FourPhonon, phonon Boltzmann transport with three-phonon scattering and randomly sampled four-phonon processes, after a fit of force constants to given forces (6 atoms, 2,145 three-phonon q-points): 4.7 min on 16 vCPUs (AMD EPYC).", "Together these used 16 vCPU-hours."]}}